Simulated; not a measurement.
{"material": "monolayer BiOI on W(100)", "family": "contacts to monolayer semiconductors", "design": {"channel": "BiOI", "contact": "W", "face": "(100)"}, "system": "monolayer BiOI on W(100)", "channel": "BiOI", "contact": "W", "contact_structure": "bcc", "contact_face": "(100)", "method": "One unstrained sheet on a slab of the contact, relaxed in r²SCAN+rVV10 by our DFT code, with 0.1 eV of Gaussian smearing, from a structure that the learned potential PET-MAD had chosen and relaxed. The Fermi level and the electrostatic potential are from r²SCAN+rVV10 single points in our DFT code. The work of separation is from r²SCAN+rVV10 single points on the whole and its two parts, in our DFT code. The free sheet's HSE06 band edges, from our DFT code, with spin–orbit shifts from HSE06 runs with and without the coupling in our DFT code, are placed by the electrostatic potential at the sheet's innermost atoms. The values are the cells' weighted mean. The check against measurements used spin–orbit shifts from r²SCAN+rVV10 in VASP, and wasn't repeated with the shifts that are used here.", "check_against_measurements": {"summary": "Against published spectra of 18 monolayers on clean conductors (such as those of Bruix et al.), hole barriers were 0.20 eV off (root mean square, and 0.64 at worst), and the change from one channel to another 0.13 eV off, while three monolayer transistors' electron barriers (Xing et al. and Liu et al.) were 0.16 to 0.63 eV under the calculated ones. The change from one contact to another is much less sure: in those spectra it was 0.23 eV off, no better than predicting no change (0.20), and in devices, mostly of thicker flakes that were calculated as one sheet, it was 0.34 eV off against 0.42, a gain that rests on one laboratory's series, with only 5 of 14 large calculated changes measured at half their size or more. One more measured contact gave no result, as its relaxation didn't settle. A later comparison, with one spectrum each of MoSSe, WSSe, PtTe₂, phosphorene, arsenene and PbI₂ (such as that of Sakano et al.), was worse: their hole barriers were 0.38 eV off (0.73 for phosphorene), and a change of channel 0.41 eV, against 0.73 for predicting none. Beyond those, only the dichalcogenides of Mo and W, PtSe₂, InSe and GaSe were compared. The other properties, the metallic compounds and most of the other contacts weren't.", "properties": {"electron barrier": {"bar": "missed, with an error of 0.23 eV in a change of contact in spectra, against 0.20 for predicting no change, though it met the bar in devices and, over all the spectra, for a change of channel", "least_change_taken_as_resolved": "0.45 eV"}, "hole barrier": {"bar": "missed, with an error of 0.23 eV in a change of contact in spectra, against 0.20 for predicting no change, though it met the bar in devices and, over all the spectra, for a change of channel", "least_change_taken_as_resolved": "0.45 eV"}}, "failed": {"a barrier's change between two contacts, against spectra": "an error in a change of 0.23 eV, against a bar of 0.40 and 0.20 for predicting no change, though it beat that against devices"}}, "limits": "This is an ideal, clean and static contact to an undoped sheet, unlike a metal that is evaporated straight onto one. The free sheet's edges are moved rigidly, which leaves out the contact's screening of the gap and the mixing of their states. Barriers read from transistors can be far lower. Only pure Fe, Co and Ni have spin, and no charge density wave is looked for, though a contact's free top layer can relax into one. The sheet can shift one thin slab's work function by up to about 0.3 eV.", "caution": "Some of these results are doubtful; see the notes after them.", "definitions": "The electron barrier is the sheet's conduction edge less the Fermi level, and the hole barrier the Fermi level less its valence edge. The spacing is between the two facing planes of atoms. The work of separation parts the two without letting either relax.", "free_sheet": {"structure": "matlockite type", "lattice_A": [3.984, 3.984], "ionisation_energy_eV": 6.767, "electron_affinity_eV": 4.824}, "values": {"electron_barrier_eV": -0.773, "hole_barrier_eV": 2.716, "work_function_of_slab_underside_eV": 4.223, "vacuum_level_change_on_adding_sheet_eV": -0.106, "rigid_work_of_separation_J_per_m2": 1.118, "spacing_between_outer_planes_A": 2.543}, "cells": [{"contact_thickness": "6 planes", "contact_strains": [-0.0036, -0.0036], "area_A2": 79.38, "weight": 0.5, "values": {"electron_barrier_eV": -0.777, "hole_barrier_eV": 2.72, "work_function_of_slab_underside_eV": 4.227, "vacuum_level_change_on_adding_sheet_eV": -0.114, "rigid_work_of_separation_J_per_m2": 1.093, "spacing_between_outer_planes_A": 2.563}, "largest_force_eV_per_A": 0.032, "structure_from_learned_potential": {"cell_A": [[3.984, 7.969, 0.0], [-7.969, 3.984, 0.0], [0.0, 0.0, 30.696]], "symbols": ["Bi", "I", "Bi", "O", "O", "I", "Bi", "I", "Bi", "O", "O", "I", "Bi", "I", "Bi", "O", "O", "I", "Bi", "I", "Bi", "O", "O", "I", "Bi", "I", "Bi", "O", "O", "I", "W", "W", "W", "W", "W", "W", "W", "W", "W", "W", "W", "W", "W", "W", "W", "W", "W", "W", "W", "W", "W", "W", "W", "W", "W", "W", "W", "W", "W", "W", "W", "W", "W", "W", "W", "W", "W", "W", "W", "W", "W", "W", "W", "W", "W", "W", "W", "W"], "positions_A": [[-3.967, 10.954, 21.831], [-1.966, 12.942, 23.695], [-1.985, 12.943, 19.407], [-3.955, 12.947, 20.568], [-1.969, 10.954, 20.559], [-3.947, 10.922, 17.349], [-3.959, 14.94, 21.831], [-1.968, 16.928, 23.696], [-1.979, 16.948, 19.405], [-3.963, 16.932, 20.561], [-1.972, 14.942, 20.558], [-3.935, 14.956, 17.347], [0.016, 6.98, 21.832], [2.019, 8.96, 23.692], [2.012, 8.964, 19.385], [0.016, 8.961, 20.568], [2.016, 6.963, 20.566], [-0.004, 6.955, 17.36], [0.025, 10.965, 21.832], [2.017, 12.943, 23.694], [2.019, 12.938, 19.408], [0.018, 12.948, 20.562], [2.013, 10.962, 20.565], [0.002, 10.978, 17.353], [0.02, 14.946, 21.819], [2.019, 16.926, 23.696], [2.027, 16.94, 19.404], [0.025, 16.932, 20.56], [2.015, 14.935, 20.56], [0.021, 14.934, 16.962], [0.966, 6.98, 14.667], [2.058, 3.921, 14.699], [-3.05, 8.905, 14.697], [-2.059, 6.035, 14.694], [-0.97, 2.986, 14.666], [-0.003, -0.026, 14.666], [-4.923, 5.048, 14.695], [-3.976, 2.018, 14.666], [2.982, 5.97, 13.266], [-3.984, 6.974, 13.204], [-1.002, 7.977, 13.265], [0.003, 4.981, 13.288], [1.004, 1.984, 13.264], [-5.974, 2.988, 13.289], [-2.978, 3.992, 13.264], [-1.99, 0.996, 13.252], [-2.988, 8.965, 11.581], [-1.992, 5.977, 11.581], [0.996, 6.973, 11.581], [-5.977, 7.969, 11.581], [-4.981, 4.981, 11.581], [-3.984, 1.992, 11.581], [-0.996, 2.988, 11.581], [-7.969, 3.984, 11.581], [-0.996, 7.969, 10.076], [0.0, 4.981, 10.076], [-4.981, 9.961, 10.076], [-3.984, 6.973, 10.076], [-2.988, 3.984, 10.076], [-1.992, 0.996, 10.076], [-6.973, 5.977, 10.076], [-5.977, 2.988, 10.076], [0.996, 6.973, 8.389], [1.992, 3.984, 8.389], [-2.988, 8.965, 8.389], [-1.992, 5.977, 8.389], [-0.996, 2.988, 8.389], [0.0, 0.0, 8.389], [-4.981, 4.981, 8.389], [-3.984, 1.992, 8.389], [-4.981, 9.961, 7.0], [-3.984, 6.973, 7.0], [-0.996, 7.969, 7.0], [0.0, 4.981, 7.0], [-6.973, 5.977, 7.0], [-5.977, 2.988, 7.0], [-2.988, 3.984, 7.0], [-1.992, 0.996, 7.0]]}, "structure_after_dft": {"cell_A": [[3.984, 7.969, 0.0], [-7.969, 3.984, 0.0], [0.0, 0.0, 30.696]], "symbols": ["Bi", "I", "Bi", "O", "O", "I", "Bi", "I", "Bi", "O", "O", "I", "Bi", "I", "Bi", "O", "O", "I", "Bi", "I", "Bi", "O", "O", "I", "Bi", "I", "Bi", "O", "O", "I", "W", "W", "W", "W", "W", "W", "W", "W", "W", "W", "W", "W", "W", "W", "W", "W", "W", "W", "W", "W", "W", "W", "W", "W", "W", "W", "W", "W", "W", "W", "W", "W", "W", "W", "W", "W", "W", "W", "W", "W", "W", "W", "W", "W", "W", "W", "W", "W"], "positions_A": [[-4.455, 10.439, 21.771], [-2.462, 12.442, 23.631], [-2.458, 12.444, 19.33], [-4.452, 12.452, 20.532], [-2.456, 10.446, 20.53], [-4.321, 10.449, 17.198], [-4.434, 14.428, 21.802], [-2.459, 16.427, 23.628], [-2.482, 16.426, 19.338], [-4.461, 16.431, 20.532], [-2.466, 14.438, 20.53], [-4.498, 14.491, 17.412], [-0.468, 6.463, 21.79], [1.526, 8.456, 23.625], [1.527, 8.482, 19.375], [-0.462, 8.452, 20.532], [1.525, 6.457, 20.528], [-0.469, 6.469, 17.277], [-0.49, 10.456, 21.804], [1.52, 12.443, 23.626], [1.516, 12.417, 19.374], [-0.47, 12.432, 20.536], [1.522, 10.45, 20.537], [-0.43, 10.399, 17.424], [-0.467, 14.447, 21.773], [1.52, 16.425, 23.628], [1.547, 16.425, 19.342], [-0.47, 16.426, 20.506], [1.523, 14.442, 20.53], [-0.604, 14.443, 17.185], [0.773, 7.077, 14.736], [2.213, 3.837, 14.732], [-3.206, 9.114, 14.732], [-1.768, 5.872, 14.738], [-1.212, 3.06, 14.734], [0.211, -0.082, 14.746], [-5.191, 5.058, 14.743], [-3.772, 1.921, 14.731], [2.954, 5.982, 13.238], [-3.95, 6.967, 13.237], [-1.023, 7.985, 13.247], [0.026, 4.964, 13.248], [0.99, 2.009, 13.233], [-5.971, 2.971, 13.232], [-3.028, 4.0, 13.235], [-1.953, 0.98, 13.236], [-2.988, 8.965, 11.623], [-1.992, 5.977, 11.623], [0.996, 6.973, 11.623], [-5.977, 7.969, 11.623], [-4.981, 4.981, 11.623], [-3.984, 1.992, 11.623], [-0.996, 2.988, 11.623], [-7.969, 3.984, 11.623], [-0.996, 7.969, 10.08], [0.0, 4.981, 10.08], [-4.981, 9.961, 10.08], [-3.984, 6.973, 10.08], [-2.988, 3.984, 10.08], [-1.992, 0.996, 10.08], [-6.973, 5.977, 10.08], [-5.977, 2.988, 10.08], [0.996, 6.973, 8.447], [1.992, 3.984, 8.447], [-2.988, 8.965, 8.447], [-1.992, 5.977, 8.447], [-0.996, 2.988, 8.447], [0.0, 0.0, 8.447], [-4.981, 4.981, 8.447], [-3.984, 1.992, 8.447], [-4.981, 9.961, 7.036], [-3.984, 6.973, 7.036], [-0.996, 7.969, 7.036], [0.0, 4.981, 7.036], [-6.973, 5.977, 7.036], [-5.977, 2.988, 7.036], [-2.988, 3.984, 7.036], [-1.992, 0.996, 7.036]]}}, {"contact_thickness": "7 planes", "contact_strains": [-0.0036, -0.0036], "area_A2": 79.38, "weight": 0.5, "values": {"electron_barrier_eV": -0.769, "hole_barrier_eV": 2.712, "work_function_of_slab_underside_eV": 4.22, "vacuum_level_change_on_adding_sheet_eV": -0.098, "rigid_work_of_separation_J_per_m2": 1.143, "spacing_between_outer_planes_A": 2.524}, "largest_force_eV_per_A": 0.031, "structure_from_learned_potential": {"cell_A": [[3.984, 7.969, 0.0], [-7.969, 3.984, 0.0], [0.0, 0.0, 32.284]], "symbols": ["Bi", "I", "Bi", "O", "O", "I", "Bi", "I", "Bi", "O", "O", "I", "Bi", "I", "Bi", "O", "O", "I", "Bi", "I", "Bi", "O", "O", "I", "Bi", "I", "Bi", "O", "O", "I", "W", "W", "W", "W", "W", "W", "W", "W", "W", "W", "W", "W", "W", "W", "W", "W", "W", "W", "W", "W", "W", "W", "W", "W", "W", "W", "W", "W", "W", "W", "W", "W", "W", "W", "W", "W", "W", "W", "W", "W", "W", "W", "W", "W", "W", "W", "W", "W", "W", "W", "W", "W", "W", "W", "W", "W"], "positions_A": [[-6.966, 11.948, 23.422], [-4.972, 13.923, 25.284], [-4.971, 13.92, 20.998], [-6.973, 13.93, 22.154], [-4.978, 11.944, 22.155], [-6.983, 11.966, 18.942], [-6.969, 15.929, 23.409], [-4.972, 17.908, 25.284], [-4.964, 17.925, 20.994], [-6.966, 17.915, 22.15], [-4.975, 15.918, 22.149], [-6.963, 15.924, 18.543], [-2.991, 7.954, 23.419], [-0.99, 9.94, 25.284], [-1.006, 9.942, 20.998], [-2.978, 9.947, 22.156], [-0.992, 7.954, 22.15], [-2.963, 7.918, 18.931], [-2.981, 11.938, 23.421], [-0.989, 13.926, 25.283], [-1.001, 13.945, 20.994], [-2.984, 13.93, 22.151], [-0.992, 11.941, 22.15], [-2.952, 11.954, 18.939], [-2.99, 15.933, 23.42], [-0.989, 17.909, 25.281], [-0.994, 17.918, 20.97], [-2.991, 17.914, 22.156], [-0.991, 15.915, 22.152], [-3.012, 15.91, 18.939], [1.003, 6.999, 16.259], [1.963, 3.992, 16.259], [-2.992, 8.939, 16.258], [-2.064, 5.909, 16.293], [-1.069, 3.058, 16.293], [0.026, -0.004, 16.258], [-4.905, 4.911, 16.291], [-3.918, 2.066, 16.29], [2.991, 5.978, 14.827], [-3.99, 6.967, 14.839], [-0.993, 7.969, 14.865], [-0.005, 4.989, 14.84], [0.999, 1.992, 14.865], [-5.968, 2.98, 14.839], [-2.986, 3.986, 14.774], [-1.98, 1.004, 14.839], [-2.988, 8.965, 13.194], [-1.992, 5.977, 13.194], [0.996, 6.973, 13.194], [-5.977, 7.969, 13.194], [-4.981, 4.981, 13.194], [-3.984, 1.992, 13.194], [-0.996, 2.988, 13.194], [-7.969, 3.984, 13.194], [-0.996, 7.969, 11.626], [0.0, 4.981, 11.626], [-4.981, 9.961, 11.626], [-3.984, 6.973, 11.626], [-2.988, 3.984, 11.626], [-1.992, 0.996, 11.626], [-6.973, 5.977, 11.626], [-5.977, 2.988, 11.626], [0.996, 6.973, 10.057], [1.992, 3.984, 10.057], [-2.988, 8.965, 10.057], [-1.992, 5.977, 10.057], [-0.996, 2.988, 10.057], [0.0, 0.0, 10.057], [-4.981, 4.981, 10.057], [-3.984, 1.992, 10.057], [-4.981, 9.961, 8.409], [-3.984, 6.973, 8.409], [-0.996, 7.969, 8.409], [0.0, 4.981, 8.409], [-6.973, 5.977, 8.409], [-5.977, 2.988, 8.409], [-2.988, 3.984, 8.409], [-1.992, 0.996, 8.409], [-2.988, 8.965, 7.0], [-1.992, 5.977, 7.0], [0.996, 6.973, 7.0], [-5.977, 7.969, 7.0], [-4.981, 4.981, 7.0], [-3.984, 1.992, 7.0], [-0.996, 2.988, 7.0], [-7.969, 3.984, 7.0]]}, "structure_after_dft": {"cell_A": [[3.984, 7.969, 0.0], [-7.969, 3.984, 0.0], [0.0, 0.0, 32.284]], "symbols": ["Bi", "I", "Bi", "O", "O", "I", "Bi", "I", "Bi", "O", "O", "I", "Bi", "I", "Bi", "O", "O", "I", "Bi", "I", "Bi", "O", "O", "I", "Bi", "I", "Bi", "O", "O", "I", "W", "W", "W", "W", "W", "W", "W", "W", "W", "W", "W", "W", "W", "W", "W", "W", "W", "W", "W", "W", "W", "W", "W", "W", "W", "W", "W", "W", "W", "W", "W", "W", "W", "W", "W", "W", "W", "W", "W", "W", "W", "W", "W", "W", "W", "W", "W", "W", "W", "W", "W", "W", "W", "W", "W", "W"], "positions_A": [[-6.964, 11.822, 23.38], [-4.968, 13.816, 25.217], [-4.974, 13.784, 20.936], [-6.976, 13.806, 22.123], [-4.988, 11.826, 22.116], [-7.003, 11.758, 18.974], [-6.95, 15.803, 23.38], [-4.964, 17.788, 25.209], [-4.947, 17.781, 20.953], [-6.946, 17.79, 22.123], [-4.963, 15.782, 22.122], [-6.942, 15.786, 18.416], [-2.967, 7.834, 23.368], [-0.975, 9.832, 25.218], [-0.969, 9.832, 20.93], [-2.957, 9.856, 22.108], [-0.976, 7.836, 22.097], [-2.912, 7.82, 18.922], [-2.966, 11.817, 23.374], [-0.968, 13.81, 25.212], [-0.971, 13.795, 20.936], [-2.97, 13.804, 22.097], [-0.975, 11.825, 22.121], [-3.017, 11.895, 18.903], [-2.968, 15.784, 23.372], [-0.979, 17.797, 25.213], [-0.98, 17.789, 20.959], [-2.974, 17.768, 22.118], [-0.95, 15.79, 22.112], [-2.958, 15.754, 18.973], [1.216, 6.916, 16.309], [1.796, 4.099, 16.302], [-2.774, 8.864, 16.311], [-2.203, 6.078, 16.339], [-0.843, 2.933, 16.305], [-0.182, 0.065, 16.314], [-4.803, 4.869, 16.313], [-4.166, 2.078, 16.316], [3.024, 5.966, 14.813], [-4.011, 6.978, 14.832], [-0.974, 7.951, 14.818], [-0.027, 4.998, 14.83], [1.015, 1.981, 14.838], [-5.986, 2.996, 14.816], [-2.976, 3.983, 14.8], [-2.007, 1.02, 14.821], [-2.988, 8.965, 13.22], [-1.992, 5.977, 13.22], [0.996, 6.973, 13.22], [-5.977, 7.969, 13.22], [-4.981, 4.981, 13.22], [-3.984, 1.992, 13.22], [-0.996, 2.988, 13.22], [-7.969, 3.984, 13.22], [-0.996, 7.969, 11.647], [0.0, 4.981, 11.647], [-4.981, 9.961, 11.647], [-3.984, 6.973, 11.647], [-2.988, 3.984, 11.647], [-1.992, 0.996, 11.647], [-6.973, 5.977, 11.647], [-5.977, 2.988, 11.647], [0.996, 6.973, 10.078], [1.992, 3.984, 10.078], [-2.988, 8.965, 10.078], [-1.992, 5.977, 10.078], [-0.996, 2.988, 10.078], [0.0, 0.0, 10.078], [-4.981, 4.981, 10.078], [-3.984, 1.992, 10.078], [-4.981, 9.961, 8.459], [-3.984, 6.973, 8.459], [-0.996, 7.969, 8.459], [0.0, 4.981, 8.459], [-6.973, 5.977, 8.459], [-5.977, 2.988, 8.459], [-2.988, 3.984, 8.459], [-1.992, 0.996, 8.459], [-2.988, 8.965, 7.047], [-1.992, 5.977, 7.047], [0.996, 6.973, 7.047], [-5.977, 7.969, 7.047], [-4.981, 4.981, 7.047], [-3.984, 1.992, 7.047], [-0.996, 2.988, 7.047], [-7.969, 3.984, 7.047]]}}], "notes_on_the_results": {"notes": ["in the second cell, the atoms of the sheet's lowest plane lie from 2.10 to 2.66 Å over the contact's top plane, and the barriers are means over places that differ by up to 0.03 eV", "in the slab's own method the sheet's conduction edge lies at −0.62 eV from the Fermi level, so with 0.1 eV of smearing electrons enter that band and hold the Fermi level there; the electron barrier uses HSE06's edge with its spin–orbit shift, which lies at −0.16 eV from that one", "a negative electron barrier means that there is none, and its size is overstated, by up to 0.16 eV, since in the slab's own method, which has no spin–orbit coupling, that band begins to fill so much later", "a bond in the sheet has changed by over 10%, so the barriers only say where the free sheet's edges would lie"]}, "run_times": ["starting structure from the learned potential PET-MAD, 2 runs (78 to 86 atoms): 54 to 61 s each on 16 vCPUs (AMD EPYC, Intel Xeon).", "r²SCAN+rVV10 relaxation in our DFT code, 3 runs (78 to 86 atoms): 753 to 1,801 s each on 16 vCPUs (AMD EPYC).", "r²SCAN+rVV10 single point in our DFT code, 2 runs (78 to 86 atoms): 155 to 177 s each on 60 vCPUs (AMD EPYC, Intel Xeon).", "r²SCAN+rVV10 single points on the whole and its two parts in our DFT code, 2 runs (78 to 86 atoms): 195 to 277 s each on 16 vCPUs (AMD EPYC).", "HSE06 run on the free sheet of BiOI for its spin–orbit shifts, without the coupling, started from r²SCAN, in our DFT code (6 atoms): 30 s on 16 vCPUs (Intel Xeon).", "HSE06 run on the free sheet of BiOI for its spin–orbit shifts, with the coupling, started from r²SCAN, in our DFT code (6 atoms): 369 s on 16 vCPUs (Intel Xeon)."]}